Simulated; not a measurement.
{"formula": "Zr4Ni2Ga5", "space_group": "P2/m", "property": "optical response and colour of a metal", "method": {"name": "r²SCAN", "program": "dft", "known_error": "In our tests on 21 metals, its reflectance near 633 nm missed the measured one by 4 percentage points in the median, but by 19 to 28 in copper, TiN and AuAl₂, and in an earlier test by 38 in VN."}, "notes": ["The spectrum is that of independent particles, without local fields or spin–orbit coupling. The free electrons' damping isn't calculated, but taken as 0.1 eV. The transitions between bands are smeared by 0.1 eV, and their lifetimes, which would smooth peaks and dips, are left out.", "A reflectance is a flat surface's at normal incidence, and the colour is that of its mirror reflection in daylight. They and ε are means over polarisations. The film is free-standing and has that mean ε, and the sunlight is AM1.5G. The sphere is far smaller than the wavelength, and a value for a range is a mean over photon energy.", "The lowest plasmon is taken as the first energy at which ε₁ rises through zero with an ε₂ under 2, or under 5 if that zero is sharp. The strongest peak of energy loss can lie far higher. Over 8 eV ε₁ often grazes zero, so the plasmon can be many eV wide, and another zero could have counted. Its energy hasn't been tested against measurement."], "structure": {"cell": {"a": 6.797, "b": 3.241, "c": 8.624, "beta": 94.31}, "sites": [["Zr", "2m", 0.256, 0, 0.557], ["Zr", "2m", 0.3277, 0, 0.1306], ["Ni", "2n", 0.4302, 0.5, 0.3636], ["Ga", "1b", 0, 0.5, 0], ["Ga", "2n", 0.0542, 0.5, 0.3086], ["Ga", "2n", 0.32, 0.5, 0.8422]], "relaxed_in": "r²SCAN", "starting_structure": "a guess, made by putting other elements into a structure that a learned potential had relaxed, and scaling its cell"}, "values": {"unscreened_plasma_energy_of_free_electrons_eV": 3.44, "least_unscreened_plasma_energy_over_polarisations_eV": 2.65, "polarisation_of_plasmon_and_onset": "in the direction in which the crystal conducts best", "lowest_plasmon_eV": 15.8, "interband_onset_eV": null, "reflectance_percent": {"450 nm": 51, "550 nm": 52, "633 nm": 53, "650 nm": 53}, "permittivity_at_633_nm": {"ε1": 5.4, "ε2": 23}, "interband_ε2": {"0.5 eV": 64, "0.75 eV": 47, "1 eV": 31, "1.25 eV": 26, "1.5 eV": 23, "2 eV": 23, "3 eV": 18, "5 eV": 10}, "colour_CIELAB": {"L*": 78, "a*": 0, "b*": 1, "C*": 1}, "sunlight_absorbed_by_an_opaque_piece_percent": 44, "daylight_through_a_10_nm_film_percent": 20, "width_of_hyperbolic_range_eV": 0.0, "absorption_of_a_small_sphere_in_water_um2_per_um3": {"400 to 700 nm": 12, "700 to 1350 nm": 5.1}, "mean_interband_ε2_from_800_to_2500_nm": 36}, "ground_state": {"method": "r²SCAN", "program": "dft", "energy_above_hull_meV_per_atom": 127, "magnetic_order": "none"}, "notes_on_the_results": {"notes": ["The free electrons' plasma energy is 3.44 eV (4.3 along b, 3.2 at 25° from a and 2.6 at 29° from c). The plasmon is given for light polarised in the direction in which the crystal conducts best. That polarisation's ε₁ first rises through zero at 1.25 eV, but with an ε₂ of 26 that is too damped to count as a plasmon. The lowest zero that is sharp, or has little loss, is the plasmon at 15.80 eV.", "For light polarised in the direction in which the crystal conducts best, the ε₂ of the transitions between bands is already over 1 at 0.3 eV, the lowest energy that is looked at, so no onset is given. A clear window, in which it stays under 1 just above the plasmon, is looked for only where the plasmon lies under 5 eV.", "At 633 nm, depending on the polarisation, the reflectance runs from 51 to 55%, a contrast of 5 points by the unrounded values.", "The absorption of a small sphere of it in water has no strong, clear peak between 0.5 and 5 eV, but rises to 51 μm² per μm³ by 5 eV. The sphere's plasmon needs ε₁ near −3.5 and a small ε₂.", "From 2.91 eV to 3.70 eV, ε₁ is negative for one polarisation and positive for another, and that is the widest of several such stretches. But to count as hyperbolic it has to be larger in size than ε₂ in both, and no such range is 0.05 eV wide. Within that stretch it comes nearest at 3.26 eV, where ε is −1.5 + 17i at 29° from c and 1.5 + 17i at 25° from a."]}, "run_times": {"this_property": ["r²SCAN single point with independent-particle optics (11 atoms, 320 k-points, 160-point k-mesh for the optics, 164 bands, k·p interpolation between the k-points): 46 s on 16 vCPUs (AMD EPYC)."]}}